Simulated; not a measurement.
{"formula": "Li2TeO4", "space_group": "P4_122", "property": "lattice thermal conductivity", "of": {"temperature_K": 300}, "method": {"name": "the phonons' Boltzmann equation with three-phonon, four-phonon and isotope scattering, and wave-like tunnelling between branches, on forces from r²SCAN", "program": "The DFT code, phono3py 4.13 and FourPhonon 1.3, with our own scripts for the force constants", "known_error": "In our test of r²SCAN near 300 K on 44 crystals that are bonded in three dimensions, it lay typically 13% above single crystals' measured values and 50% above polycrystals', and one in ten was off by a factor of 2."}, "notes": ["The crystal is taken as perfectly ordered, and any mixing of its elements on one kind of site, as in a solid solution, would usually lower the conductivity, and greatly if their masses differ widely.", "The conductivity is a mean over directions, for the perfect lattice as it is at 0 K, whether or not that survives to this temperature.", "The force constants were fitted to the forces in 50 randomly displaced supercells, with Born charges found by perturbation theory with r²SCAN.", "The strongest bonds set the cubic forces' share, which says little of a loosely held atom.", "The carriers' medians are weighted by the heat that each mode carries, and that of the free path needn't be the product of the other two. These medians follow whichever modes still carry the heat, so more scattering can raise them.", "Branches are counted from the lowest at each wavevector.", "The phonons' mesh has 245 wavevectors, and a listed mode's share of the heat is that of all its equivalent wavevectors together. The modes nearest Γ also stand for the longer waves that the mesh misses, so their shares, and those of the lowest frequencies, depend on the mesh.", "Tunnelling between branches is in the conductivity, and is left out of the shares of the heat and of the medians.", "An element's sites are numbered in the order in which the structure lists them.", "Wavevectors q are in the reciprocal axes of the conventional cell.", "The values leave out spin–orbit coupling.", "The remaining notes are on the crystal's structure and ground state.", "The gap in r²SCAN is typically 20 to 30% too narrow, by our tests."], "structure": {"cell": {"a": 6.036, "c": 8.305}, "sites": [["Li", "4a", 0, 0.2076, 0], ["Li", "4c", 0.2455, 0.2455, 0.375], ["Te", "4b", 0.5, 0.2299, 0], ["O", "8d", 0.0309, 0.2683, 0.7446], ["O", "8d", 0.2751, 0.4808, 0.9841]], "relaxed_in": "r²SCAN", "starting_structure": "a calculated one from the Materials Project"}, "values": {"conductivity_W_per_m_K": 4.1, "conductivity_by_axis_W_per_m_K": {"a": 4.2, "b": 4.2, "c": 4.0}, "isotopically_pure_conductivity_W_per_m_K": 4.2, "conductivity_in_100_nm_grains_W_per_m_K": 2.8, "conductivity_by_axis_within_one_100_nm_grain_W_per_m_K": {"a": 2.8, "b": 2.8, "c": 2.9}, "frequency_below_which_heat_is_carried_in_100_nm_grains_cm-1": {"50%": 59, "90%": 192}, "percent_of_heat_by_the_lowest_three_branches_in_100_nm_grains": 75, "lattice_thermal_diffusivity_mm2_per_s": 1.5, "isochoric_heat_capacity_MJ_per_m3_K": 2.77, "heat_carriers": {"median_free_path_nm": 46, "median_speed_km_per_s": 2.8, "median_lifetime_ps": 13, "percent_of_heat_capacity_that_carries_half_the_heat": 0.51}, "frequency_below_which_heat_is_carried_cm-1": {"50%": 52, "90%": 109}, "percent_of_heat_by_frequency_cm-1": {"0 to 25": 8, "25 to 50": 37, "50 to 75": 33, "75 to 100": 11, "100 to 125": 3, "125 to 150": 1, "150 to 175": 1, "175 to 200": 1, "200 to 225": 1, "225 to 250": 0, "over 250": 5}, "percent_of_heat_by_branch": {"1": 34, "2": 28, "3": 21, "4": 5, "5": 2, "6": 1, "7 to 84": 9}, "modes_that_carry_the_most_heat": [{"branch": 1, "at": "q = (1/7, 0, 0)", "equivalent_wavevectors": 4, "frequency_cm-1": 22, "speed_km_per_s": 2.8, "lifetime_ps": 93, "percent_of_heat": 8.0}, {"branch": 3, "at": "q = (1/7, 0, 0)", "equivalent_wavevectors": 4, "frequency_cm-1": 43, "speed_km_per_s": 5.0, "lifetime_ps": 22, "percent_of_heat": 6.3}, {"branch": 2, "at": "q = (1/7, 0, 1/5)", "equivalent_wavevectors": 8, "frequency_cm-1": 36, "speed_km_per_s": 3.1, "lifetime_ps": 28, "percent_of_heat": 5.3}, {"branch": 2, "at": "q = (1/7, 0, 0)", "equivalent_wavevectors": 4, "frequency_cm-1": 29, "speed_km_per_s": 3.5, "lifetime_ps": 31, "percent_of_heat": 4.3}, {"branch": 3, "at": "q = (1/7, 0, 1/5)", "equivalent_wavevectors": 8, "frequency_cm-1": 61, "speed_km_per_s": 4.6, "lifetime_ps": 9.8, "percent_of_heat": 4.1}, {"branch": 1, "at": "q = (1/7, 0, 1/5)", "equivalent_wavevectors": 8, "frequency_cm-1": 31, "speed_km_per_s": 2.6, "lifetime_ps": 25, "percent_of_heat": 3.3}, {"branch": 1, "at": "q = (1/7, 1/7, 0)", "equivalent_wavevectors": 4, "frequency_cm-1": 36, "speed_km_per_s": 3.1, "lifetime_ps": 34, "percent_of_heat": 3.0}, {"branch": 2, "at": "q = (1/7, 1/7, 1/5)", "equivalent_wavevectors": 8, "frequency_cm-1": 46, "speed_km_per_s": 3.1, "lifetime_ps": 18, "percent_of_heat": 2.9}], "heat_capacity_weighted_anharmonic_linewidth_percent_of_frequency": 2.8, "that_linewidth_without_four_phonon_scattering_percent": 1.8, "cubic_forces_at_classical_thermal_displacements_percent_of_harmonic": 15, "four_phonon_percent_of_heat_carrying_phonons_scattering": 6, "tunnelling_percent_of_conductivity": 11}, "ground_state": {"method": "r²SCAN", "program": "dft", "energy_above_hull_meV_per_atom": 0, "magnetic_order": "none"}, "notes_on_the_results": {"notes": ["The conductivity would be 6% higher without four-phonon scattering, and unchanged in the relaxation-time approximation.", "Our own correction for the longest sound waves, which phono3py's mesh samples poorly, gives 17% of the conductivity.", "The grains' walls are taken to scatter every phonon. The conductivity in grains includes 0.47 W/(m K) of tunnelling, which was calculated again with the walls' scattering added to the modes' widths. The values by axis within one grain include tunnelling.", "Tunnelling isn't calculated again for the mean values without four-phonon scattering and with one isotope of each element, but is held at 0.47 W/(m K).", "By the fitted force constants, the lowest optical mode at Γ is 96 cm⁻¹, moving the atoms mostly perpendicular to c, with 63% of its kinetic energy on Te, 26% on O (20% on O1) and 11% on Li (11% on Li1); and the lowest mode of the waves that double the cell, at X, is 64 cm⁻¹, moving the atoms mostly perpendicular to c, with 66% of its kinetic energy on Te and 30% on O (18% on O2 and 12% on O1). A mode can be low because its atoms are heavy, so these shares needn't show which atom is held most loosely.", "A separate calculation of its harmonic spectrum, by frozen waves, found no imaginary mode at its own wavevectors."]}, "run_times": {"this_property": ["Drawing of randomly displaced supercells: 2 s on 4 vCPUs (AMD EPYC).", "r²SCAN single point, 54 runs: from 8 s (84 atoms, 4 k-points) to 29 s (140 atoms, 2×2×2 k-mesh) on 16 vCPUs, summing to 13 min.", "r²SCAN DFPT permittivity and Born charges with their ground state (28 atoms, 36 k-points, further k-points of its own for the field's response): 22 s on 16 vCPUs (AMD EPYC).", "phono3py and FourPhonon, phonon Boltzmann transport with three-phonon scattering and randomly sampled four-phonon processes, after a fit of force constants to given forces (28 atoms, 245 three-phonon q-points): 4.0 min on 16 vCPUs (Intel Xeon).", "Together these used 4.5 vCPU-hours."]}}